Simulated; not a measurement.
{"formula": "Nb5MoSn2", "space_group": "P-4m2", "property": "surface energy and work function", "of": {"face": "(1 0 1)", "terminations": ["2 Nb, with 2 Nb at 0.92 Å and NbMo at 1.86 Å beneath it as cut", "2 Sn, with NbMo at 0.93 Å beneath it as cut"]}, "method": {"name": "r²SCAN on a slab", "program": "dft", "known_error": "In our r²SCAN tests, work functions were 0.2 eV too low on average and up to 0.7 (37 faces of 16 crystals), and five elements' mean surface energies within 21% of measurement; compounds' are untested."}, "notes": ["The surface stress is rough: in our test on one face of a metal, it went from 0.8 to 1.9 N/m with the mesh and the thickness.", "The cut breaks 28.1 Nb–Sn (2.94 to 2.95 Å), 17.9 Nb–Nb (2.65 to 3.25 Å), 7.7 Nb–Mo (2.64 to 3.21 Å) and 2.6 Mo–Sn (2.94 Å) bonds per nm², for the two new faces together.", "The slab's two sides differ, so its energy and stress are their means, and any pair of numbers is in the order of the terminations.", "The slab is bare and stoichiometric. A learned potential (PET-OMat) chose its cut and starting positions, from which r²SCAN relaxed it, with its middle held. A reconstruction may have been missed, and no other thickness was tried.", "The values leave out spin–orbit coupling."], "structure": {"cell": {"a": 5.256, "c": 5.281}, "sites": [["Nb", "1a", 0, 0, 0], ["Nb", "4k", 0.2481, 0.5, 0.2517], ["Mo", "1d", 0, 0, 0.5], ["Sn", "2g", 0, 0.5, 0.7499]], "relaxed_in": "r²SCAN", "starting_structure": "a guess, made by putting other elements into another crystal's structure, and relaxing or resizing it with learned potentials", "slab": {"atoms": 24, "thickness_A": 11.2, "surface_cell": {"a": 5.26, "b": 7.45, "gamma": 90.0}}}, "values": {"mean_surface_energy_J_per_m2": 2.27, "work_function_eV": [3.68, 4.55], "mean_tensile_surface_stress_averaged_over_directions_N_per_m": 3.2, "outer_atoms_move_out_from_slab_middle_A": [{"Nb": -0.13}, {"Sn": -0.08}]}, "ground_state": {"method": "r²SCAN", "program": "dft", "energy_above_hull_meV_per_atom": 0, "magnetic_order": "none"}, "notes_on_the_results": {"notes": ["Another cut of this face gives 2.23 J/m², as the mean of its two sides."]}, "run_times": {"this_property": ["The learned potential PET-OMat, first guess at the structure, which DFT may not use (8 atoms): 10 s on 4 vCPUs (AMD EPYC).", "The learned potential PET-OMat, screening and relaxations of candidate slabs, 3 runs (at most 112 atoms): from 49 s (1 face) to 2.1 min (12 faces) on 16 vCPUs, summing to 4.0 min.", "r²SCAN relaxation in a fixed cell, 8 runs (cell with vacuum): from 28 s (24 atoms, 49 k-points, 6 steps) to 2.2 min (48 atoms, 28 k-points, 8 steps) on 16 vCPUs, summing to 7.6 min.", "r²SCAN single point, 11 runs: from 19 s (16 atoms, 832 k-points) to 3.5 min (48 atoms, 66 k-points, cell with vacuum) on 16 vCPUs, summing to 13 min.", "r²SCAN single point, 3 runs (8 atoms): from 41 s (1,573 k-points) to 1.9 min (1,584 k-points) on 4 vCPUs (Intel Xeon), summing to 3.9 min.", "Together these used 6.7 vCPU-hours.", "These runs were for 8 cuts of its faces together."]}}